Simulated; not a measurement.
{"formula": "ZnAlPSe", "space_group": "R3m", "property": "Seebeck coefficient against doping and temperature", "of": {"carriers": "electrons"}, "method": {"name": "Boltzmann equation at a constant relaxation time, on HSE06's bands with spin–orbit coupling, as our own script fitted them to its levels and r²SCAN's", "program": "The DFT code and BoltzTraP2 26.3.1"}, "notes": ["BoltzTraP2 interpolated the bands from 333 k-points that symmetry leaves distinct, and misses further points near the edges by about 1 meV.", "Each mass is that of one parabolic band with as many electrons and the same conductivity or Seebeck coefficient.", "The values without an axis are for grains of all orientations side by side.", "While one sign of carrier conducts, the coefficient depends on how the relaxation time changes with energy, and not on its length. The second set of values has scattering in proportion to the density of states, which in doped crystals missed measurements by more, nearly always falling short, and sometimes had the wrong sign.", "Doping only moves the Fermi level in the static crystal's bands, which is crude at 10²¹ per cm³. Phonon drag and polarons are left out, and whether the crystal can be so doped or so heated isn't calculated.", "The remaining notes are on the crystal's structure and ground state.", "The gap in r²SCAN is typically 20 to 30% too narrow, by our tests."], "caution": "Some of these results are doubtful; see the notes after them.", "structure": {"cell": {"a": 3.924, "c": 19.337}, "sites": [["Zn", "3a", 0, 0, 0], ["Al", "3a", 0, 0, 0.4908], ["P", "3a", 0, 0, 0.1207], ["Se", "3a", 0, 0, 0.617]], "relaxed_in": "r²SCAN", "starting_structure": "a calculated one, made by putting other elements into a structure from the Materials Project or the Crystallography Open Database and relaxing it with the learned potential PET-OMat"}, "values": {"net_doping_per_cm3": [1e+18, 1e+19, 1e+20, 1e+21], "seebeck_coefficient_microvolt_per_K": {"300 K": [-468, -273, -107, -34], "600 K": [-562, -366, -181, -68], "900 K": [-624, -427, -238, -103]}, "seebeck_coefficient_with_scattering_by_density_of_states_microvolt_per_K": {"300 K": [-416, -224, -71, -12], "600 K": [-506, -310, -130, -26], "900 K": [-559, -362, -174, -43]}, "seebeck_coefficient_by_axis_microvolt_per_K": {"a": {"300 K": [-468, -274, -107, -35], "600 K": [-564, -367, -183, -70], "900 K": [-627, -429, -240, -106]}, "c": {"300 K": [-467, -272, -105, -31], "600 K": [-560, -363, -178, -63], "900 K": [-619, -422, -232, -94]}}, "conductivity_over_relaxation_time_1e18_per_ohm_m_s": {"300 K": [0.077, 0.76, 7.3, 61], "600 K": [0.072, 0.72, 7.0, 60], "900 K": [0.069, 0.69, 6.7, 60]}, "conductivity_over_relaxation_time_by_axis_1e18_per_ohm_m_s": {"a": {"300 K": [0.078, 0.77, 7.4, 64], "600 K": [0.074, 0.74, 7.2, 64], "900 K": [0.071, 0.71, 6.9, 64]}, "c": {"300 K": [0.074, 0.74, 7.0, 54], "600 K": [0.069, 0.69, 6.7, 54], "900 K": [0.065, 0.64, 6.3, 53]}}, "fermi_level_above_the_conduction_band_bottom_eV": {"300 K": [-0.08, -0.01, 0.08, 0.37], "600 K": [-0.21, -0.09, 0.06, 0.36], "900 K": [-0.36, -0.18, 0.02, 0.34]}, "conductivity_mass_in_electron_masses": {"300 K": [0.37, 0.37, 0.39, 0.46], "600 K": [0.39, 0.39, 0.4, 0.47], "900 K": [0.41, 0.41, 0.42, 0.47]}, "seebeck_mass_in_electron_masses": {"300 K": [0.82, 0.82, 0.84, 1.1], "600 K": [0.85, 0.86, 0.88, 1.2], "900 K": [0.92, 0.92, 0.95, 1.2]}, "highest_power_factor_over_relaxation_time_1e10_W_per_m_K2_s": {"300 K": 8.5, "600 K": 28, "900 K": 63}, "doping_at_that_power_factor_per_cm3": {"300 K": 6e+19, "600 K": 1e+21, "900 K": 1e+21}, "seebeck_coefficient_at_that_power_factor_microvolt_per_K": {"300 K": -134, "600 K": -68, "900 K": -103}, "with_a_coefficient_of_at_least_100_microvolt_per_K": {"highest_power_factor_over_relaxation_time_1e10_W_per_m_K2_s": {"600 K": 26}, "doping_at_that_power_factor_per_cm3": {"600 K": 4e+20}, "seebeck_coefficient_at_that_power_factor_microvolt_per_K": {"600 K": -101}}, "gap_of_these_bands_eV": 2.83}, "ground_state": {"method": "r²SCAN", "program": "dft", "energy_above_hull_meV_per_atom": 9, "magnetic_order": "none"}, "notes_on_the_results": {"notes": ["The bands are r²SCAN's, corrected by a fit to HSE06's own levels at 58 k-points. Near the edges the fit misses a point that is left out of it by about 1 meV, on average.", "The bands have a gap of 2.83 eV, against a gap of 2.41 eV in r²SCAN with spin–orbit coupling.", "Within 0.3 eV of their bottom, the conduction bands have minima at the zone-boundary point k = (0, 0.5, 1) (3 valleys) and at Γ (one valley, 0.21 eV higher). Here k is in the reciprocal axes of the conventional cell. Valleys with a barrier of under 15 meV between them count as one.", "The highest power factor is sought among the dopings of 10¹⁷ to 10²¹ per cm³ that give the coefficient the carriers' own sign, and leave the Fermi level within 0.5 eV of the gap. At 600 and 900 K it is still rising at one of those limits. At 600 K its coefficient is under 100 μV/K in size, so the carriers' own conduction of heat would leave a poor thermoelectric."], "on_the_method": {"known_error": "In our only tests with gaps over 1 eV in r²SCAN, on three oxides and TiCoSb, whose gaps reach 2.2 eV, it fell short of all 14 measured coefficients, typically by a third."}}, "run_times": {"this_property": ["r²SCAN+SOC single point with band energies, 2 runs (4 atoms, 108 k-points): 11 s (bands at 10 k-points) and 19 s (bands at 58 k-points) on 4 vCPUs (AMD EPYC).", "r²SCAN+SOC single point with band energies, 2 runs (4 atoms, 108 k-points): 12 s (bands at 167 k-points) and 14 s (bands at 154 k-points) on 16 vCPUs (AMD EPYC).", "Gaussian-process model of a hybrid's correction to the bands, 3 runs: 1 to 3 s each on 4 vCPUs (AMD EPYC), summing to 6 s.", "HSE06+SOC single point with band energies, 2 runs (4 atoms, 64 k-points, light settings): 39 s (bands at 20 k-points) and 53 s (bands at 28 k-points) on 16 vCPUs (AMD EPYC).", "BoltzTraP2, band interpolation and Boltzmann transport (4 atoms, 16 bands, 333 irreducible k-points): 16 s on 4 vCPUs (AMD EPYC).", "BoltzTraP2, band interpolation and search for valleys (4 atoms, 16 bands, 333 irreducible k-points): 9 s on 4 vCPUs (AMD EPYC).", "Together these used 36 vCPU-minutes."]}}